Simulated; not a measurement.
{"formula": "SrCaSb4", "space_group": "Pm", "property": "band gap", "method": {"name": "HSE06, without phonons or spin–orbit coupling, but for the values that name the coupling", "program": "dft", "known_error": "In our tests HSE06 closed several narrow gaps, of up to 0.3 eV, and an optical one of 0.75 eV. A zero can also be false where the real crystal has a lower symmetry."}, "structure": {"cell": {"a": 4.805, "b": 4.25, "c": 9.224, "beta": 105.08}, "sites": [["Sr", "1a", 0, 0, 0], ["Ca", "1b", 0.1331, 0.5, 0.4299], ["Sb", "1a", 0.3661, 0, 0.7243], ["Sb", "1a", 0.597, 0, 0.3413], ["Sb", "1b", 0.5558, 0.5, 0.1175], ["Sb", "1b", 0.7552, 0.5, 0.6875]], "relaxed_in": "r²SCAN+rVV10", "starting_structure": "a calculated one from the Open Quantum Materials Database"}, "values": {"band_gap_eV": 0.0, "band_gap_with_spin_orbit_eV": 0.0}, "ground_state": {"method": "r²SCAN+rVV10", "program": "dft", "energy_above_hull_meV_per_atom": 3, "band_gap_eV": 0.0, "band_gap_with_spin_orbit_eV": 0.0, "magnetic_order": "none"}, "notes_on_the_results": {"notes": ["The valence and conduction bands overlap, by at least 0.18 eV.", "When HSE06 is made self-consistent with spin–orbit coupling, any gap is still under 0.05 eV."]}, "run_times": {"this_property": ["HSE06 single point with band energies (6 atoms, 105 k-points, bands at 15 k-points): 31 s on 16 vCPUs (AMD EPYC).", "HSE06+SOC single point with band energies (6 atoms, 105 k-points, bands at 3 k-points): 5.2 min on 16 vCPUs (AMD EPYC).", "Together these used 91 vCPU-minutes."]}}